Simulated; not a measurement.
{"formula": "W2Ru6B", "space_group": "Fm-3m", "property": "orbital make-up of the electronic states", "method": {"name": "r²SCAN, with Löwdin's projections of the states", "program": "our DFT code", "known_error": "In our tests on 61 crystals, our DFT code and VASP agreed within 0.05 eV on a centre and 1 point on a share nine times in ten, but another choice of orbitals often changes a share by 10 to 60% of itself, and typically moves a centre by 0.1 eV, or by 0.3 for an early metal's d and 0.7 for a metal's p."}, "notes": ["Our DFT code projects the states on free atoms' orbitals, made orthogonal by Löwdin's method, and our own script averages over energy, so counts and shares are approximate.", "A shell's centre is the mean energy of the middle 80% of its filled states, over all its element's atoms, and its marks are the means around their 10% and 90% points. Its count includes its share of the bonds, so a formally empty shell has one too.", "Energies are from the Fermi level, and states are counted down to −12 eV, or −17 for W 5d and B 2p. A shell may have gaps between its marks, so its centre is a mean and needn't be a level. Weight in a distant band can pull a mark far out, and the centre too.", "Densities of states are of both spins, and are converged to about 5%, except beside narrow peaks and in dips. Those at the Fermi level are averaged over about 0.1 eV, so beside a steep edge they take in its tail.", "The rest of the states lies in shells that aren't named, such as most elements' outer s, or in no orbital, as between the atoms. Most metals' empty p shells aren't projected on, so their neighbours' counts and shares take in part of that weight.", "These states are calculated without spin–orbit coupling, which would split W 5d."], "values": {"filled_shells": {"W 5d": {"electrons_per_atom": 4.6, "centre_eV": -3.23, "lower_mark_eV": -5.6, "upper_mark_eV": -1.1}, "Ru 4d": {"electrons_per_atom": 7.2, "centre_eV": -3.15, "lower_mark_eV": -5.8, "upper_mark_eV": -0.9}, "B 2p": {"electrons_per_atom": 2.4, "centre_eV": -5.21, "lower_mark_eV": -6.8, "upper_mark_eV": -1.9}}, "states_at_the_fermi_level_per_eV_per_atom": 0.38, "mean_states_per_eV_per_atom_in_ranges_from_the_fermi_level": {"−1.5 to 0 eV": 0.87, "−0.3 to 0 eV": 0.48, "0 to 0.3 eV": 0.4, "0 to 1.5 eV": 0.76}, "shares_at_the_fermi_level_percent": {"Ru 4d": 75, "W 5d": 15, "B 2p": 2, "the rest": 8}, "states_at_the_fermi_level_per_eV_per_atom_of_its_element": {"W 5d": 0.26, "Ru 4d": 0.43, "B 2p": 0.066}}, "structure": {"cell": {"a": 7.826}, "sites": [["W", "8c", 0.25, 0.25, 0.25], ["Ru", "24e", 0.2585, 0, 0], ["B", "4a", 0, 0, 0]], "relaxed_in": "r²SCAN", "starting_structure": "a calculated one from the Alexandria database"}, "ground_state": {"method": "r²SCAN", "program": "our DFT code", "energy_above_hull_meV_per_atom": 20, "magnetic_order": "none"}, "notes_on_the_results": {"notes": ["Within 1.5 eV of the Fermi level the density of states, per eV and atom and averaged over about 0.1 eV, is highest (1.39) at −1.00 eV. Within 1.5 eV of the Fermi level it is lowest (0.38) at the Fermi level."]}, "run_times": {"this_property": ["Our DFT code, r²SCAN single point with density of states (9 atoms, 8×8×8 k-mesh, 15×15×15 k-mesh for the density of states): 46 s on 4 vCPUs (Intel Xeon)."]}}